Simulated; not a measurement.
{"material": "amorphous Si₇₄Al₂₆ oxynitride with 8% N", "family": "silicate glasses and oxynitrides", "design": {"base": "Si", "second": "Al", "second_percent": 26, "third": null, "third_percent": 0, "fourth": null, "fourth_percent": 0, "nitrogen": 8}, "nominal_atomic_percent": {"Al": 9.29, "N": 5.14, "O": 59.12, "Si": 26.45}, "method": "One cell of this glass, which learned potentials quenched from the melt and DFT then relaxed. One cell's values scatter about the glass's. Springs kept the hot anions from pairing. So fast a quench leaves more disorder than a real glass has, and the composition may really crystallise or unmix. VASP then calculated the cells in r²SCAN+rVV10 at one k-point, without spin. A learned potential proposes how the ions follow a strain or a field, and directions in which it slides are pinned. That can leave one cell's modulus a fifth too high. The moduli are Voigt's averages, an upper bound. Neighbours are counted within 1.32 times the cation's usual distance to its three nearest anions, and their means are over the cations. The mean bond length averages each kind of bond's median. The formation energy is from the elements' crystals and molecules, with no correction. The electrons' responses are plain r²SCAN's. The spectrum is of independent electrons on a finer mesh, with the empty bands raised by HSE06's shift. Tauc's line is fitted where α is 30,000 to 200,000 per cm, and no gap is given where it ends well below the cells' lowest transitions. The index is at 633 nm, from ε∞ in a finite field, with that spectrum's dispersion.", "check_against_measurements": {"summary": "Against measurements on dense films and bulk glasses of oxides and oxynitrides, this method's mean error, and its root-mean-square error in a change, were: density 1% low and 5% (45 cases); Young's modulus 18% low and 21% (29 cases); index 1% high and 3% (34 cases); dielectric constant κ 3% low and 37% (76 cases); Tauc gap 13% low and 23% (31 cases, and 1 with no value). Over amorphous materials of all sorts, they were 1% high and 2% for 50 bond lengths, and 1% high and 13% for 53 coordination numbers. No formation energy or thermal conductivity was compared.", "properties": {"density": {"bar": "met", "least_change_taken_as_resolved": "12%"}, "Young's modulus": {"bar": "missed, with an error in a change of 21% (23% among films), against a bar of 11% and 64% for predicting no change", "least_change_taken_as_resolved": "26%"}, "refractive index": {"bar": "missed, with an error in a change of 4.1% among films, against a bar of 3.5% and 19% for predicting no change", "least_change_taken_as_resolved": "7%"}, "dielectric constant κ": {"bar": "missed, with an error in a change of 37% (45% among films), against a bar of 15% and 90% for predicting no change", "least_change_taken_as_resolved": "57%"}, "Tauc gap": {"bar": "missed, with an error in a change of 23%, against a bar of 9% and 39% for predicting no change", "least_change_taken_as_resolved": "26%"}, "mean bond length": {"bar": "missed, with an error in a change of 2.7% among films, against a bar of 2% and 22% for predicting no change", "least_change_taken_as_resolved": "4%"}, "mean coordination number": {"bar": "missed, with an error in a change of 13% (15% among films), against a bar of 10% and 69% for predicting no change", "least_change_taken_as_resolved": "17%"}}}, "atoms_in_the_cell": {"Al": 9, "N": 5, "O": 58, "Si": 26}, "density_g_per_cm3": 2.4, "youngs_modulus_gpa": 74.745, "mean_coordination": 3.971, "mean_bond_length_angstrom": 1.666, "formation_energy_ev_per_atom": -2.789, "bulk_modulus_gpa": 47.823, "shear_modulus_gpa": 30.151, "failures": [], "structure_from_the_learned_potential": {"cubic_cell_side_angstrom": 11.109, "positions_angstrom": {"Al": [[5.598, 2.069, 10.863], [4.389, 1.614, 8.557], [8.473, 1.927, 10.276], [4.294, 8.873, 5.057], [0.302, 8.496, 10.566], [2.934, 10.261, 3.391], [2.82, 5.903, 5.517], [6.734, 10.985, 5.392], [2.717, 3.199, 3.7]], "N": [[3.098, 10.467, 5.225], [5.928, 9.305, 5.67], [3.233, 5.308, 7.167], [7.22, 2.677, 0.242], [9.791, 1.223, 0.216]], "O": [[2.413, 4.364, 9.549], [9.575, 9.311, 6.195], [1.539, 9.244, 3.516], [1.5, 0.335, 7.101], [3.883, 4.69, 0.578], [2.758, 0.457, 2.358], [9.662, 0.728, 6.918], [0.235, 1.436, 9.073], [3.03, 1.988, 4.81], [4.571, 6.485, 2.546], [3.872, 8.049, 0.69], [10.354, 7.276, 11.082], [10.327, 8.222, 2.76], [8.519, 9.739, 0.955], [7.813, 7.447, 10.853], [6.229, 4.784, 1.603], [0.11, 10.942, 5.014], [4.372, 1.31, 6.918], [10.743, 10.599, 2.063], [0.467, 5.144, 7.913], [5.019, 7.462, 7.498], [8.384, 11.063, 4.702], [8.656, 5.102, 0.655], [1.069, 8.942, 6.438], [7.442, 7.198, 6.601], [1.904, 8.39, 9.866], [10.179, 4.11, 4.428], [1.829, 4.686, 4.744], [4.267, 9.074, 3.158], [6.093, 5.089, 7.209], [5.392, 0.673, 4.58], [4.77, 3.104, 9.603], [1.46, 1.223, 0.305], [8.881, 6.172, 3.481], [1.709, 2.968, 7.432], [10.733, 7.134, 5.171], [8.116, 0.199, 9.262], [7.526, 4.74, 5.084], [1.174, 3.265, 2.869], [1.263, 8.779, 1.041], [4.708, 5.683, 9.397], [3.457, 7.375, 5.095], [4.208, 1.678, 0.658], [10.823, 10.235, 10.604], [3.196, 10.421, 0.019], [4.092, 4.016, 3.101], [0.321, 5.871, 2.984], [8.548, 2.496, 8.619], [2.817, 1.279, 9.135], [6.405, 9.749, 10.699], [6.687, 9.344, 8.216], [6.336, 8.329, 1.741], [9.011, 5.215, 7.002], [10.436, 7.412, 7.777], [7.056, 0.763, 6.941], [5.637, 0.718, 9.496], [9.341, 5.66, 9.414], [8.232, 3.645, 2.734]], "Si": [[6.661, 10.512, 9.304], [3.926, 4.466, 10.107], [9.742, 10.744, 0.807], [8.677, 4.61, 3.948], [9.045, 6.366, 10.827], [4.035, 0.91, 5.411], [0.168, 0.879, 10.559], [10.726, 8.214, 6.393], [10.109, 5.82, 8.016], [1.446, 10.433, 5.866], [7.594, 3.996, 1.266], [0.418, 9.232, 2.425], [8.359, 1.141, 7.77], [2.936, 0.731, 0.796], [4.683, 4.964, 1.977], [6.309, 8.342, 6.963], [4.757, 5.886, 7.785], [7.284, 8.762, 0.515], [10.321, 6.874, 3.616], [1.951, 4.476, 7.986], [1.587, 1.521, 8.148], [2.687, 8.912, 0.061], [0.511, 4.434, 3.722], [9.684, 10.844, 5.604], [7.496, 5.562, 6.501], [4.784, 7.987, 2.038]]}}, "structure_relaxed_by_dft": {"cubic_cell_side_angstrom": 11.09, "positions_angstrom": {"Al": [[5.59, 2.076, 10.847], [4.386, 1.623, 8.544], [8.47, 1.939, 10.252], [4.296, 8.862, 5.052], [0.304, 8.487, 10.538], [2.922, 10.239, 3.386], [2.8, 5.906, 5.509], [6.73, 10.972, 5.368], [2.709, 3.198, 3.714]], "N": [[3.104, 10.444, 5.222], [5.931, 9.296, 5.653], [3.221, 5.313, 7.16], [7.213, 2.677, 0.233], [9.771, 1.226, 0.217]], "O": [[2.391, 4.361, 9.541], [9.559, 9.286, 6.167], [1.537, 9.213, 3.521], [1.498, 0.322, 7.098], [3.863, 4.68, 0.594], [2.744, 0.458, 2.362], [9.659, 0.712, 6.904], [0.234, 1.452, 9.054], [3.014, 1.981, 4.82], [4.56, 6.476, 2.553], [3.877, 8.034, 0.681], [10.333, 7.277, 11.064], [10.307, 8.2, 2.756], [8.504, 9.728, 0.959], [7.793, 7.439, 10.818], [6.215, 4.778, 1.602], [0.123, 10.919, 5.0], [4.382, 1.3, 6.908], [10.73, 10.581, 2.07], [0.462, 5.133, 7.877], [5.013, 7.463, 7.487], [8.377, 11.045, 4.675], [8.643, 5.102, 0.668], [1.072, 8.916, 6.432], [7.432, 7.175, 6.588], [1.902, 8.378, 9.838], [10.151, 4.092, 4.424], [1.819, 4.683, 4.736], [4.263, 9.07, 3.148], [6.073, 5.079, 7.222], [5.39, 0.681, 4.558], [4.753, 3.109, 9.589], [1.456, 1.234, 0.304], [8.851, 6.155, 3.485], [1.715, 2.963, 7.408], [10.73, 7.101, 5.16], [8.11, 0.21, 9.245], [7.488, 4.716, 5.079], [1.177, 3.235, 2.869], [1.264, 8.766, 1.039], [4.686, 5.694, 9.4], [3.463, 7.365, 5.086], [4.203, 1.681, 0.662], [10.811, 10.224, 10.583], [3.188, 10.407, 0.027], [4.09, 4.007, 3.12], [0.309, 5.839, 2.959], [8.546, 2.502, 8.592], [2.817, 1.275, 9.12], [6.391, 9.743, 10.679], [6.705, 9.328, 8.2], [6.331, 8.312, 1.74], [8.988, 5.19, 6.987], [10.403, 7.396, 7.763], [7.055, 0.757, 6.92], [5.637, 0.734, 9.475], [9.329, 5.638, 9.403], [8.21, 3.622, 2.731]], "Si": [[6.654, 10.502, 9.281], [3.905, 4.468, 10.102], [9.726, 10.737, 0.816], [8.645, 4.589, 3.947], [9.029, 6.356, 10.81], [4.038, 0.91, 5.401], [0.161, 0.894, 10.54], [10.708, 8.188, 6.378], [10.085, 5.799, 8.0], [1.455, 10.405, 5.86], [7.58, 3.987, 1.262], [0.418, 9.21, 2.425], [8.357, 1.141, 7.751], [2.927, 0.739, 0.798], [4.673, 4.954, 1.989], [6.311, 8.332, 6.945], [4.741, 5.89, 7.784], [7.271, 8.752, 0.509], [10.298, 6.848, 3.607], [1.945, 4.471, 7.972], [1.587, 1.521, 8.13], [2.688, 8.894, 0.054], [0.498, 4.406, 3.71], [9.675, 10.821, 5.582], [7.471, 5.54, 6.495], [4.778, 7.975, 2.038]]}}, "run_times": ["melt and quench on the learned potential PET-MAD-S 1.6, 6 runs (98 atoms): 7,065 to 7,682 s each on 4 vCPUs (AMD EPYC).", "r²SCAN+rVV10 relaxation in VASP, 6 runs (98 atoms): 190 to 440 s each on 16 vCPUs (AMD EPYC, Intel Xeon).", "r²SCAN response to a field in VASP, 4 runs (98 atoms): 832 to 1,515 s each on 16 vCPUs (AMD EPYC).", "r²SCAN response to a field in VASP (again, by damped steps, as the Born charges had missed their sum rule) (98 atoms): 1,743 s on 16 vCPUs (AMD EPYC).", "r²SCAN+rVV10 force constants in VASP, 4 runs (98 atoms): 548 to 712 s each on 16 vCPUs (AMD EPYC, Intel Xeon).", "r²SCAN+rVV10 elastic constants in VASP, 6 runs (98 atoms): 589 to 981 s each on 16 vCPUs (AMD EPYC, Intel Xeon).", "HSE06 levels in VASP, 4 runs (98 atoms): 101 to 176 s each on 16 vCPUs (AMD EPYC, Intel Xeon).", "r²SCAN optical spectrum in VASP, 4 runs (98 atoms): 316 to 540 s each on 16 vCPUs (AMD EPYC, Intel Xeon)."]}